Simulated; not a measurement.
{"formula": "TbCoSi", "space_group": "P4/nmm", "property": "phonon-limited electrical resistivity", "method": {"name": "An attempt at harmonic phonons and their coupling to the electrons by linear response in r²SCAN, without spin–orbit coupling, and then at the Boltzmann equation, whose result our own script scales to the converged plasma energy", "program": "our DFT code", "known_error": "In our tests it gave 0.35 to 1.6 times the measured resistivities of 37 compounds, and typically 0.85 times, but no crystal in those tests has 4f moments."}, "notes": ["Our DFT code relaxed the crystal again in r²SCAN, where its volume is 0.2% larger and its cell's proportions change by 12%. Linear response gave its harmonic phonons and their coupling to the electrons, on a mesh that stands for a supercell 12 Å wide. The electrons' smearing of 0.4 eV, with which the phonons were calculated, can hide a weak charge-density wave. For the sums over the Fermi surface, the phonons and their coupling were interpolated onto a much denser mesh.", "The 4f moments of Tb, which would scatter the carriers too, are left out.", "The remaining notes are on the crystal's structure and ground state.", "Tb is calculated as trivalent, with its 4f electrons held in the core, so their moment and levels are left out. Its PAW file is pslibrary's, regenerated with an added f projector that was set by agreement with VASP.", "r²SCAN can give a metal moments that are too large, or that the real one lacks, and can choose the wrong order."], "caution": "Some of these results are doubtful; see the notes after them.", "values": {"resistivity_300K_microohm_cm": null}, "structure": {"origin_choice": 2, "cell": {"a": 4.017, "c": 6.541}, "sites": [["Tb", "2c", 0.25, 0.25, 0.3133], ["Co", "2a", 0.75, 0.25, 0], ["Si", "2c", 0.25, 0.25, 0.8154]], "relaxed_in": "r²SCAN", "starting_structure": "a calculated one from the Materials Project"}, "ground_state": {"method": "r²SCAN", "program": "our DFT code", "energy_above_hull_meV_per_atom": 0, "magnetic_order_without_4f_moments": "antiferromagnetic"}, "notes_on_the_results": {"notes": ["No value is given. The ground state has moments, which a run in PBEsol didn't keep, and this calculation is of the crystal without them.", "It is a semimetal or a poor metal, with a plasma energy of 1.0 eV in r²SCAN, whose few carriers depend too much on the functional and the mesh. The run's numbers follow all the same. They may be far off.", "By the Boltzmann equation, phonons give a perfect crystal 132 μΩ cm at 300 K, as the inverse of its mean conductivity. It is 100 in the plane of a and b, and 358 along c.", "Carriers, in r²SCAN: a plasma energy of 0.95 eV, 0.23 states per eV per atom at the Fermi level, and a root mean square speed of 0.16 × 10⁶ m/s. The plasma energy is a root mean square over directions. It is 0.980 in the plane of a and b, and 0.889 along c. The density of states is averaged over much less than 0.1 eV, and a mean over that range differs from it.", "Scattering: λ = 0.23, and λ_tr = 0.19 with each collision counted by how much it turns the current. Half of λ_tr comes from phonons under 10.6 meV. The lifetime, by Drude's formula, is 41.0 fs.", "In μΩ cm, the resistivity is 1207 λ_tr over the square of the plasma energy in eV, times 0.96 for how fully 300 K excites the phonons, and times 0.53 for the rest: the current favours the states that scatter least, and the bands change within kT of the Fermi level. With only the temperature and the phonons' excitation changed, as in Ziman's formula, it rises by 0.360% per K at 300 K, and falls to 24.1 μΩ cm at 77 K, where that formula errs high. Half of the resistivity at 77 K comes from phonons under 9.8 meV.", "The mean free path, weighted by the current, is 8.21 nm. A square wire 8 nm wide along a, the best of three directions at right angles, would have 161 μΩ cm, if its walls scatter every electron diffusely. Wires in other directions may differ: in our two tests on cubic metals, they gave up to 7% more in NiAl, and about twice as much in ReO₃.", "By Drude's formula, the resistivity is scaled from the plasma energy on the Fermi surface's mesh to the converged one. The mean free path isn't scaled, and its change with the mesh isn't given. With an eighth of the points on the mesh for the Fermi surface, the resistivity comes out 2% lower, and changes by up to 2% along single directions, and the wire's differs by 1%. The full mesh's density of states is within 3% of the converged one. The phonons' own mesh wasn't refined. At q = (0.5, 0, 0), q = (0.5, 0, 0.5), q = (0.5, 0.5, 0) and q = (0.5, 0.5, 0.5) in the reciprocal axes of the cell that is given, where a distortion would double the primitive cell, the phonons are merely interpolated, so an instability there could be missed.", "The remaining notes are on the crystal's structure and ground state.", "Learned potentials relaxed some other structures of this formula and put them higher, and DFT didn't calculate them, so one may still be lower.", "In its magnetic order, a distortion strains the crystal by up to 1.0%, which is averaged out in the structure that is given."]}, "run_times": {"this_property": ["Our DFT code, r²SCAN single point, 2 runs (6 atoms): 4 s (96 k-points) and 8 s (810 k-points) on 4 vCPUs (AMD EPYC).", "Our DFT code, r²SCAN relaxation, 2 runs (6 atoms, 384 k-points): 6 s (2 steps) and 15 s (10 steps) on 4 vCPUs (AMD EPYC).", "Our DFT code, r²SCAN DFPT electron–phonon coupling with its ground state, Boltzmann resistivity and Eliashberg equations (6 atoms, 486 k-points, 18-point q-mesh, 9,216-point fine k- and q-mesh): 13 min on 60 vCPUs (Intel Xeon).", "Together these used 13 vCPU-hours."]}}